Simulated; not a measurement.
{"formula": "BaMgZnS3", "space_group": "Cmcm", "property": "lattice thermal conductivity", "of": {"temperature_K": 600}, "method": {"name": "the phonons' Boltzmann equation with three-phonon, four-phonon and isotope scattering, and wave-like tunnelling between branches, on forces from r²SCAN", "program": "The DFT code, phono3py 4.13 and FourPhonon 1.3, with our own scripts for the force constants", "known_error": "In our tests near 300 K, some in PBEsol, crystals that were too anharmonic for this method or had imaginary modes came out at 0.3 to 4 times the measured value."}, "notes": ["The crystal is taken as perfectly ordered, and any mixing of its elements on one kind of site, as in a solid solution, would usually lower the conductivity, and greatly if their masses differ widely.", "An element's sites are numbered in the order in which the structure lists them.", "Wavevectors q are in the reciprocal axes of the conventional cell.", "The remaining notes are on the crystal's structure and ground state.", "The gap in r²SCAN is typically 20 to 30% too narrow, by our tests."], "caution": "Some of these results are doubtful; see the notes after them.", "structure": {"cell": {"a": 3.97, "b": 13.571, "c": 9.92}, "sites": [["Ba", "4c", 0, 0.2524, 0.25], ["Mg", "4a", 0, 0, 0], ["Zn", "4c", 0, 0.5325, 0.25], ["S", "4c", 0, 0.9361, 0.25], ["S", "8f", 0, 0.3737, 0.5575]], "relaxed_in": "r²SCAN", "starting_structure": "a calculated one from the Alexandria database"}, "values": {"conductivity_W_per_m_K": null}, "ground_state": {"method": "r²SCAN", "program": "dft", "energy_above_hull_meV_per_atom": 35, "magnetic_order": "none"}, "notes_on_the_results": {"notes": ["The conductivity isn't settled, since at 600 K the calculated widths of its phonons are on average 8.7% of their frequencies, and we trust this perturbation theory only up to 8%. The fitted force constants give no imaginary phonon.", "The solution itself came to 1.00 W/(m K), as a mean over directions. That and the figures below may be far off, and count as no values. In our tests, crystals that were too anharmonic mostly came out at 0.4 to 0.9 times their measured conductivities, but CuI at 4 times. The force constants were fitted to the forces in 118 randomly displaced supercells, with Born charges found by perturbation theory with r²SCAN.", "By direction, the solution came to 1.34 W/(m K) along a, 0.87 along b and 0.79 along c.", "The heat capacity is 1.82 MJ/(m³ K). In displacements as large as classical thermal motion's, the cubic forces are 28% of the harmonic ones. The strongest bonds set that figure, which says little of a loosely held atom. Over all the modes, most of which carry little heat, the phonons' widths are on average 8.7% of their frequencies. Four-phonon collisions make 17% of the scattering of those that carry the heat.", "Half of the heat is carried by phonons below 59 cm⁻¹, and nine tenths below 175, in a spectrum that reaches 363. Half is carried by free paths of over 4.2 nm, in modes that hold 1.5% of the heat capacity. Half is carried by phonons that are faster than 2.1 km/s, and half by those that live longer than 2.1 ps. These medians follow whichever modes still carry the heat, so more scattering can raise them.", "By frequency, in steps of 25 cm⁻¹ from zero, the shares of the heat are 21, 24, 15, 13, 9, 3, 4, 3, 2 and 1%, with 4% above 250. By branch, counted from the lowest at each wavevector, the first 6 carry 11, 19, 23, 3, 5 and 7%, and the other 30 together 32%.", "These are the 8 modes with the largest shares of the heat on this mesh of 750 wavevectors, each with its number of equivalent wavevectors, its frequency, speed and lifetime, and their joint share: branch 3 at q = (0, 1/5, 0), ×2, 23 cm⁻¹, 4.7 km/s, 28 ps, 4.8%; branch 2 at q = (1/15, 1/5, 0), ×4, 21 cm⁻¹, 2.7 km/s, 38 ps, 4.4%; branch 3 at q = (1/15, 0, 0), ×2, 29 cm⁻¹, 5.1 km/s, 16 ps, 3.9%; branch 1 at q = (0, 1/5, 1/5), ×4, 22 cm⁻¹, 2.7 km/s, 12 ps, 1.6%; branch 2 at q = (0, 0, 1/5), ×2, 19 cm⁻¹, 2.8 km/s, 17 ps, 1.6%; branch 3 at q = (1/15, 1/5, 0), ×4, 38 cm⁻¹, 5.0 km/s, 3.9 ps, 1.5%; branch 1 at q = (1/15, 0, 0), ×2, 16 cm⁻¹, 2.7 km/s, 18 ps, 1.3%; branch 3 at q = (1/15, 1/5, 1/5), ×8, 44 cm⁻¹, 3.7 km/s, 2.6 ps, 1.1%. The modes nearest Γ also stand for the longer waves that the mesh misses, so their shares, and those of the lowest frequencies, depend on the mesh. The four-phonon rates are sampled at random, so the lifetime and share of a mode that is scattered mostly that way can be far off.", "It would be 17% higher without four-phonon scattering, the same with one isotope of each element, and the same by relaxation times. Tunnelling between modes gives 23% of it, or 0.23 W/(m K), which is left out of the shares of the heat above. Our own correction for the longest sound waves, which phono3py's mesh samples poorly, gives 8% of the conductivity. In grains of 100 nm, whose walls scatter every phonon, it is 0.89 W/(m K), or 89% as much. That includes 0.23 W/(m K) of tunnelling, which was calculated again with the walls' scattering added to the modes' widths. Of the heat in those grains, tunnelling aside, half is carried below 70 cm⁻¹ and nine tenths below 187, and the lowest three branches carry 46%. With tunnelling, the conductivity within such a grain is 1.20 W/(m K) along a, 0.72 along b and 0.74 along c. Tunnelling isn't calculated again for the mean values without four-phonon scattering and with one isotope of each element, but is held at 0.23 W/(m K).", "By the fitted force constants, the lowest optical mode at Γ is 59 cm⁻¹, moving the atoms mostly along a, with 80% of its kinetic energy on Ba and 11% on S; and the lowest mode of the waves that double the cell, at q = (0, 0, 1/2), is 32 cm⁻¹, moving the atoms mostly along b, with 56% of its kinetic energy on Ba, 24% on S (17% on S2) and 15% on Zn. Under 40 cm⁻¹ the fit can be off by tens of cm⁻¹, and can hide a weak instability. A mode can be low because its atoms are heavy, so these shares needn't show which atom is held most loosely.", "At 600 K its phonons are strongly damped. Heat then also shifts their frequencies, which is left out, and can change the value by a third or more.", "A separate calculation of its harmonic spectrum, by frozen waves, found no imaginary mode at its own wavevectors."]}, "run_times": {"this_property": ["Drawing of randomly displaced supercells: 1 s on 4 vCPUs (AMD EPYC).", "r²SCAN single point, 104 runs: from 5 s (48 atoms, 2×2×2 k-mesh) to 31 s (60 atoms, 24 k-points) on 16 vCPUs (AMD EPYC), summing to 19 min.", "r²SCAN single point, 18 runs: from 15 s to 23 s (both of those: 36 atoms, 2×2×2 k-mesh) on 4 vCPUs (AMD EPYC), summing to 6.1 min.", "r²SCAN DFPT permittivity and Born charges with their ground state (12 atoms, 81 k-points, further k-points of its own for the field's response): 23 s on 16 vCPUs (AMD EPYC).", "phono3py and FourPhonon, phonon Boltzmann transport with three-phonon scattering and randomly sampled four-phonon processes, after a fit of force constants to given forces (12 atoms, 750 three-phonon q-points): 3.8 min on 16 vCPUs (Intel Xeon).", "Together these used 6.6 vCPU-hours."]}}